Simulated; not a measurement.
{"formula": "KLiZrCl6", "space_group": "P-31c", "property": "spin–orbit splittings at the band edges", "method": {"name": "r²SCAN with spin–orbit coupling", "program": "dft", "known_error": "In our tests on 11 semiconductors with no atom heavier than tellurium, r²SCAN's split-off energies were typically 5% under the measured ones (in Carrier and Wei, arXiv:cond-mat/0403409), while its gaps are usually too narrow, and its spin splittings have had only one test against measurement (Sakano et al., arXiv:1205.3005)."}, "notes": ["The bands, and so the gap, were made self-consistent with spin–orbit coupling, with no atom moved.", "The crystal has an inversion, which with time reversal keeps every level twofold, so no band's spins are split.", "The remaining notes are on the crystal's structure and ground state.", "The gap of a halide in r²SCAN+rVV10 is typically 25 to 35% too narrow, by our tests."], "values": {"r²SCAN_gap_without_the_coupling_eV": 4.24, "r²SCAN_gap_with_the_coupling_eV": 4.2, "valence_top_at": "Γ", "conduction_bottom_at": "Γ", "valence_spin_splitting_meV": 0, "valence_spin_splitting_coefficient_α_eV_Å": 0, "conduction_spin_splitting_meV": 0, "conduction_spin_splitting_coefficient_α_eV_Å": 0}, "structure": {"cell": {"a": 6.526, "c": 13.316}, "sites": [["K", "2b", 0, 0, 0], ["Li", "2c", "1/3", "2/3", 0.25], ["Zr", "2d", "2/3", "1/3", 0.25], ["Cl", "12i", 0.0082, 0.3756, 0.6425]], "relaxed_in": "r²SCAN+rVV10", "starting_structure": "a calculated one from the Alexandria database"}, "ground_state": {"method": "r²SCAN+rVV10", "program": "dft", "energy_above_hull_meV_per_atom": 15, "magnetic_order": "none"}, "notes_on_the_results": {"notes": ["Without the coupling, neither edge is a threefold level that lies clear of the other bands, so no split-off energy is given."]}, "run_times": {"this_property": ["r²SCAN single point, 2 runs (18 atoms): 8 s (32 k-points) and 12 s (108 k-points) on 4 vCPUs (AMD EPYC).", "r²SCAN single point with band energies, 2 runs (18 atoms, 32 k-points): 8 s (bands at 30 k-points) and 8 s (bands at 27 k-points) on 16 vCPUs (AMD EPYC).", "r²SCAN+SOC single point with band energies (18 atoms, 32 k-points, with a search for the band edges over many further k-points): 8 s on 16 vCPUs (AMD EPYC).", "Together these used 7.7 vCPU-minutes."]}}